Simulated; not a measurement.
{"formula": "Na2MnTe2", "space_group": "Ibam", "property": "electric field gradients and quadrupole couplings", "method": {"name": "r²SCAN+rVV10", "program": "dft", "known_error": "In our tests on 74 crystals, none a known magnet or with a U, 83 quadrupole couplings lay typically 10% from the measured ones, but small ones can be far off, and in four salts with nearly degenerate d orbitals Fe's Mössbauer splittings were mostly 1.6 to 3 times too large."}, "notes": ["The gradients are for atoms at rest. Vzz is the tensor's principal value of largest size. A coupling is the size of eQVzz/h, for the isotope's tabulated quadrupole moment Q (Stone, IAEA, INDC(NDS)-0833, 2021).", "Spin–orbit coupling is left out, which can move the gradients at and beside Te. In our tests it moved some heavy elements' by next to nothing, and Bi's in Bi₂Se₃ by over half.", "The gradients are those of the magnetic state, whose order, uneven filling of the orbitals or slight distortion can give a site a gradient or an asymmetry that the structure's symmetry forbids. Where it makes a site's atoms differ, the largest is given. An NQR line leaves out the hyperfine field of that order, which would split it.", "The remaining notes are on the crystal's structure and ground state.", "Without a U, the gap in r²SCAN+rVV10 of a compound with moments on an open d shell can be several times too narrow.", "r²SCAN+rVV10 can choose the wrong magnetic order, or give one to a crystal that really has none."], "values": {"sites": {"Na": {"Vzz_1e21_V_per_m2": -0.32, "asymmetry": 0.12, "Vzz_axis": "along b (towards a neighbouring Te)", "isotope": "23Na", "quadrupole_coupling_size_MHz": 0.815, "highest_NQR_line_MHz": 0.408}, "Mn": {"Vzz_1e21_V_per_m2": 0.77, "asymmetry": 0.58, "isotope": "55Mn", "quadrupole_coupling_size_MHz": 6.11, "highest_NQR_line_MHz": 1.73}, "Te": {"Vzz_1e21_V_per_m2": -11.7, "asymmetry": 0.51}}}, "structure": {"cell": {"a": 7.104, "b": 12.727, "c": 6.343}, "sites": [["Na", "8j", 0.1639, 0.3643, 0], ["Mn", "4a", 0, 0, 0.25], ["Te", "8j", 0.2217, 0.1197, 0]], "relaxed_in": "r²SCAN+rVV10", "starting_structure": "a calculated one from the Alexandria database"}, "ground_state": {"method": "r²SCAN+rVV10", "program": "dft", "energy_above_hull_meV_per_atom": 0, "magnetic_order": "antiferromagnetic"}, "notes_on_the_results": {"notes": ["Among the atoms of Na, Vzz lies along 2 different directions."]}, "run_times": {"this_property": ["r²SCAN+rVV10 single point with electric field gradients (20 atoms, 100 k-points, spin-polarised): 50 s on 16 vCPUs (Intel Xeon)."]}}